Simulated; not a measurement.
{"formula": "CeTi4S8", "space_group": "R-3m", "property": "magnetic ground state among collinear orders", "method": {"name": "r²SCAN", "program": "dft", "known_error": "On compounds of Ce, Yb and the actinides in our tests, it told rightly whether a magnet has a net moment or is an antiferromagnet in 29 of 41, and gave moments to 30 of 43 that have no magnetic order. Its competing phases and elements may have used any of our builds. Put on one zero, their energies agreed within 0.13 meV per atom in nine of ten, but about one magnetic run in fifty ended in another state."}, "notes": ["The moments are spins alone, and a site's is that within a sphere whose radius is about 0.4 of its atom's shortest bond.", "A label such as Ti1 counts that element's sites, in the structure's order.", "r²SCAN leaves the 4f electron of trivalent Ce at the Fermi level, which can make an insulator a metal. A partly filled 4f shell has several states in r²SCAN, and a calculation can end in one that is up to 0.1 eV per atom above the lowest.", "Without a U, r²SCAN can turn an insulating sulfide or selenide with moments into a metal, as r²SCAN did GaV₄S₈ in our tests, though most such metals had no gap in HSE06 either.", "r²SCAN can give a metal moments that are too large, or that the real one lacks, and can choose the wrong order.", "The moment on Ce is the spin alone, without the orbital moment, which opposes the spin and is usually larger."], "caution": "Some of these results are doubtful; see the notes after them.", "values": {"magnetic_order": "antiferromagnetic", "kind_of_order_is_decided_in_this_method": true, "net_moment_μB_per_formula_unit": 0.0, "list_of_orders": [{"order": "the ground state's order (spins opposed in all of the Ti2–Ti2 pairs at 5.99 Å and 2/3 of the Ce–Ce pairs at 6.92 Å)", "energy_meV_per_magnetic_atom": -40}, {"order": "parallel spins (0.1 μB on Ti)", "energy_meV_per_magnetic_atom": 0}, {"order": "spins opposed in 2/3 of the Ce–Ce pairs at 6.92 Å (no moment on Ti)", "energy_meV_per_magnetic_atom": 2.3}]}, "structure": {"cell": {"a": 6.918, "c": 19.936}, "sites": [["Ce", "3a", 0, 0, 0], ["Ti", "3b", 0, 0, 0.5], ["Ti", "9d", 0.5, 0, 0.5], ["S", "6c", 0, 0, 0.2362], ["S", "18h", 0.1632, 0.8368, 0.572]], "relaxed_in": "r²SCAN", "starting_structure": "a calculated one from the Alexandria database"}, "ground_state": {"method": "r²SCAN", "program": "dft", "energy_above_hull_meV_per_atom": 9}, "notes_on_the_results": {"notes": ["By their coarse meshes of k-points, the list's energies can be several meV off.", "Spins are opposed in 2/3 of the Ce–Ce pairs at 6.92 Å and in 1/3 at 7.75 Å. The spins form alternating (101) layers, 5.7 Å apart.", "This is the lowest state found from seven collinear starts. The list's distances and energies, per Ce, are from rougher runs with fewer k-points, on the structure relaxed from parallel spins. With the full k-points, this state lies 39 meV per Ce below parallel spins. Relaxing the crystal in its magnetic order failed or led to another order, so its structure is not its own minimum. The list leaves out further states, from +75 up."]}}